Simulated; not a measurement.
{"formula": "MgPd5As", "space_group": "P4/mmm", "property": "relaxed structure and formation energy", "method": {"name": "r²SCAN", "program": "dft", "known_error": "On alloys and other crystals with few anions or none in our tests, it missed measured formation enthalpies by 0.05 eV per atom and volumes by 1.5% on average. Its competing phases and elements may have used any of our builds. Put on one zero, their energies agreed within 0.13 meV per atom in nine of ten, but about one magnetic run in fifty ended in another state."}, "notes": ["A learned potential took the relaxation's first steps, and DFT finished it. No distortion of lower symmetry was looked for, except any that an order of spins or orbitals brings, so the crystal may be unstable against one.", "The hull is built from a list of measured and predicted phases of these elements, in the same method. Most of those were relaxed by a learned potential and then loosely by DFT, which in a few left the potential's cell as it was.", "In our tests the cohesive energies of 22 transition metals missed by 0.4 eV per atom on average, and a compound carries its elements' errors in proportion.", "The states at the Fermi level are averaged over about 0.1 eV.", "A label such as Pd1 counts that element's sites, in the structure's order.", "The formation energy is relative to hcp Mg, fcc Pd (ferromagnetic in r²SCAN, unlike the real metal; the moments lower that metal by about 10 meV per Pd atom) and black As (not its usual form).", "Our list of phases has no other structure of this formula, so none was compared."], "structure": {"cell": {"a": 3.972, "c": 6.982}, "sites": [["Mg", "1a", 0, 0, 0], ["Pd", "1c", 0.5, 0.5, 0], ["Pd", "4i", 0, 0.5, 0.285], ["As", "1d", 0.5, 0.5, 0.5]], "relaxed_in": "r²SCAN", "before_relaxation": {"source": "a calculated one from the Alexandria database", "space_group": "P4/mmm", "cell": {"a": 4.011, "c": 7.04}, "sites": [["Mg", "1a", 0, 0, 0], ["Pd", "1c", 0.5, 0.5, 0], ["Pd", "4i", 0, 0.5, 0.2853], ["As", "1d", 0.5, 0.5, 0.5]]}}, "values": {"formation_energy_eV_per_atom": -0.526, "energy_above_hull_meV_per_atom": 0, "cohesive_energy_eV_per_atom": 4.11, "band_gap_eV": 0.0, "states_at_fermi_level_per_eV_per_atom": 0.26, "unenhanced_sommerfeld_coefficient_mJ_per_K2_per_mol_of_atoms": 0.62, "density_g_per_cm3": 9.52, "volume_Å3_per_atom": 15.74, "magnetic_order": "none", "dimensions_of_bonding": 3, "is_polar": false, "nearest_neighbours_Å": {"Pd–As": 2.49, "Mg–Pd": 2.81}, "neighbours": {"Mg": "12 Pd at 2.81 Å [cuboctahedron]", "Pd1": "4 Mg at 2.81 Å and 8 Pd at 2.81 Å [cuboctahedron]", "Pd2": "2 As at 2.49 Å (106° apart), 7 Pd (6 at 2.81 and 1 at 3.00 Å) and 2 Mg at 2.81 Å", "As": "8 Pd at 2.49 Å [AsPd₈ cube]"}, "shortest_distances_of_other_pairs_Å": {"Mg–Mg": 3.97}, "lowest_mixture_of_other_formulas": [{"formula": "Mg2Pd5As", "space_group": "Pbam", "share_of_atoms": 0.571, "formation_energy_eV_per_atom": -0.615, "structure_is_from": "Alexandria"}, {"formula": "Pd5As", "space_group": "C2/m", "share_of_atoms": 0.429, "formation_energy_eV_per_atom": -0.273, "structure_is_from": "the Materials Project"}], "energy_above_that_mixture_meV_per_atom": -58}, "notes_on_the_results": {"notes": ["The relaxed crystal is itself among the listed phases, one built by analogy with a form of MgPt₅As.", "No lower state came from starting with parallel spins."]}, "run_times": {"relaxation_and_ground_state": ["The learned potential PET-MAD, first guess at the structure, which DFT may not use (7 atoms): 14 s on 4 vCPUs (AMD EPYC).", "r²SCAN single point, 5 runs (7 atoms): from 6 s (294 k-points, light settings) to 11 s (810 k-points) on 4 vCPUs (AMD EPYC), summing to 43 s.", "r²SCAN relaxation (7 atoms, 384 k-points, 4 steps): 12 s on 4 vCPUs (AMD EPYC).", "r²SCAN single point with band energies (7 atoms, 384 k-points, bands at 205 k-points): 14 s on 4 vCPUs (AMD EPYC).", "Together these used 5.5 vCPU-minutes."]}}